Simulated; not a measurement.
{"formula": "Nb3WSe2S6", "space_group": "Imm2", "property": "plasma frequency and Fermi velocity", "method": {"name": "r²SCAN+rVV10", "program": "The DFT code and BoltzTraP2 26.3.1", "known_error": "In our tests on 28 metals, its plasma frequencies missed the measured ones by 13% in the median and were mostly too high, most of all in the magnets Fe and FeSn, at 1.7 and 2.6 times the measured."}, "notes": ["BoltzTraP2 interpolated the bands from 410 irreducible k-points. The sums over the Fermi surface are at 300 K, without spin–orbit coupling. The plasma frequency is Drude's, unscreened. All electrons are taken to have one mean free path λ, which isn't calculated. Correlations that make electrons heavier are left out.", "These are the figures of the magnetic order that is given, and can change much with that order.", "The remaining notes are on the crystal's structure and ground state.", "r²SCAN+rVV10 can give a metal moments that are too large, or that the real one lacks, and can choose the wrong order."], "caution": "The crystal's structure or ground state is in some doubt; see the notes after the results.", "structure": {"cell": {"a": 3.333, "b": 24.725, "c": 5.774}, "sites": [["Nb", "2a", 0, 0, 0], ["Nb", "4d", 0, 0.2498, -0.0036], ["W", "2b", 0, 0.5, 0.9914], ["Se", "4d", 0, 0.1798, 0.3302], ["S", "4d", 0, 0.0609, 0.656], ["S", "4d", 0, 0.3122, 0.3293], ["S", "4d", 0, 0.4378, 0.6675]], "relaxed_in": "r²SCAN+rVV10", "starting_structure": "a calculated one, made by putting other elements into a structure from the Materials Project or the Crystallography Open Database and relaxing it with the learned potential PET-OMat"}, "values": {"plasma_frequency_eV": 1.77, "rms_fermi_velocity_1e5_m_per_s": 2.95, "resistivity_times_mean_free_path_1e-16_ohm_m2": 51.4, "lowest_plasma_frequency_eV": 1.06, "highest_plasma_frequency_eV": 2.24, "resistivity_times_mean_free_path_along_best_axis_1e-16_ohm_m2": 31.2, "resistivity_times_mean_free_path_along_worst_axis_1e-16_ohm_m2": 175, "spin_polarisation_of_current_percent": 26}, "ground_state": {"method": "r²SCAN+rVV10", "program": "dft", "energy_above_hull_meV_per_atom": 29, "magnetic_order": "ferromagnetic", "kind_of_order_is_decided_in_this_method": false}, "notes_on_the_results": {"notes": ["The plasma frequency is 2.24 eV along c, 1.82 along a and 1.06 along b, with a root mean square of 1.77.", "The resistivity times λ is 31.2 × 10⁻¹⁶ Ω m² along c, 48.5 along a and 175 along b, with a harmonic mean of 51.4.", "The mean plasma frequency is 1.41 eV for the majority spin and 1.08 eV for the minority spin, which add in squares. In these sums the two spins have 0.12 and 0.16 states per eV and atom, with root-mean-square velocities of 3.60 and 2.36 × 10⁵ m/s. With one relaxation time, the current's spin polarisation is 26%, in favour of the majority spin.", "The remaining notes are on the crystal's structure and ground state.", "The magnetic order is undecided, since the lowest states are too close to rank with confidence."]}, "run_times": {"this_property": ["r²SCAN+rVV10 single point with band energies, 5 runs (12 atoms, 800 k-points, spin-polarised): from 39 s (bands at 176 k-points) to 94 s (bands at 320 k-points) on 16 vCPUs (AMD EPYC), summing to 5.4 min.", "BoltzTraP2, band interpolation and Boltzmann transport, 3 runs (12 atoms, 10 bands): from 3 s (73 irreducible k-points) to 5 s (410 irreducible k-points) on 4 vCPUs (AMD EPYC), summing to 11 s.", "Together these used 87 vCPU-minutes."]}}